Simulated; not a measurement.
{"formula": "FePd5S", "space_group": "P4/mmm", "property": "band gap", "method": {"name": "HSE06, without phonons or spin–orbit coupling", "program": "dft", "known_error": "In our tests HSE06 left no gap in two magnets that are measured to have one of about 1 eV or more."}, "notes": ["The calculation keeps the crystal's symmetry, so it could miss a gap that needs orbitals or charges to order, or atoms to pair.", "Spin–orbit coupling, which is left out, can open a gap in a partly filled 4d or 5d shell.", "The remaining notes are on the crystal's structure and ground state.", "r²SCAN can give a metal moments that are too large, or that the real one lacks, and can choose the wrong order."], "structure": {"cell": {"a": 3.917, "c": 6.826}, "sites": [["Fe", "1a", 0, 0, 0], ["Pd", "1c", 0.5, 0.5, 0], ["Pd", "4i", 0, 0.5, 0.2805], ["S", "1d", 0.5, 0.5, 0.5]], "relaxed_in": "r²SCAN", "starting_structure": "a calculated one from the Alexandria database"}, "values": {"band_gap_eV": 0.0}, "ground_state": {"method": "r²SCAN", "program": "dft", "energy_above_hull_meV_per_atom": 38, "band_gap_eV": 0.0, "magnetic_order": "antiferromagnetic"}, "run_times": {"this_property": ["HSE06 single point with band energies, 2 runs (14 atoms, 98 k-points, bands at 12 k-points, spin-polarised): 35 to 61 s each on 16 vCPUs (AMD EPYC).", "PBEsol+U single point, 2 runs (14 atoms, 16 k-points, spin-polarised): 8 to 9 s each on 4 vCPUs (AMD EPYC).", "PBEsol+U search for the lowest filling of the orbitals (14 atoms, 16 k-points, spin-polarised, light settings): 42 s on 4 vCPUs (AMD EPYC).", "Together these used 30 vCPU-minutes."]}}